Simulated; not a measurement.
{"formula": "Zn2(PO4)(OH)", "space_group": "Pnnm", "property": "second-order optical susceptibility", "method": {"name": "the symmetry of the structure as r²SCAN relaxed it, within 0.03 Å", "program": "dft", "known_error": "It is exact for that structure, but the relaxation can lose a weak distortion, and can't find one that the starting structure's symmetry forbids."}, "notes": ["The remaining notes are on the crystal's structure and ground state.", "A measured crystal that otherwise matches it is reported with a distortion to a lower symmetry, which the calculated one lacks.", "A real form can lie above another if it is made at high pressure or temperature. DFT can also misrank two forms, as r²SCAN puts rutile above anatase, and hcp Co above bcc.", "The gap in r²SCAN is typically 20 to 30% too narrow, by our tests."], "caution": "The crystal's structure or ground state is in some doubt; see the notes after the results.", "values": {"powder_d_pm_per_V": 0.0, "largest_d_with_pump_and_harmonic_polarised_alike_pm_per_V": 0.0}, "structure": {"cell": {"a": 8.059, "b": 8.303, "c": 5.962}, "sites": [["Zn", "4e", 0, 0, 0.2473], ["Zn", "4g", 0.1368, 0.3641, 0], ["H", "4g", 0.2259, 0.0812, 0], ["P", "4g", 0.2498, 0.7408, 0], ["O", "4g", 0.113, 0.6098, 0], ["O", "4g", 0.1149, 0.125, 0], ["O", "4g", 0.4178, 0.6491, 0], ["O", "8h", 0.232, 0.849, 0.2092]], "relaxed_in": "r²SCAN", "starting_structure": "a measured one from the Crystallography Open Database"}, "ground_state": {"method": "r²SCAN", "program": "dft", "energy_above_hull_meV_per_atom": 7, "magnetic_order": "none"}, "notes_on_the_results": {"notes": ["It is zero, since the crystal has an inversion centre.", "The remaining notes are on the crystal's structure and ground state.", "The crystal's relaxation began in space group P2_12_12 with 36 atoms in the primitive cell, and ended within 0.03 Å of the higher symmetry of space group Pnnm.", "The crystal lies 7 meV per atom above another structure of this formula, a measured one (COD 9009553) in space group P-1."]}}